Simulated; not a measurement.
{"formula": "Sr3Cu2Sb4", "space_group": "C2/m", "property": "Mössbauer parameters", "of": {"nucleus": "121Sb"}, "method": {"name": "r²SCAN+rVV10", "program": "dft", "known_error": "These runs use's own PAW data, which differ from the ground state's."}, "notes": ["The parameters are for atoms at rest. Velocities are for the γ ray of 37.13 keV. The coupling is eQVzz, for the ground level's tabulated quadrupole moment Q of −543 mb (Stone, IAEA, INDC(NDS)-0833, 2021). A site's number counts its element's sites in the structure's order.", "Spin–orbit coupling is left out, which can move the gradients at and beside Sb. In our tests it moved some heavy elements' by next to nothing, and Bi's in Bi₂Se₃ by over half.", "Where the asymmetry is near 1, the signs and Vzz's axis say little."], "caution": "The crystal's structure or ground state is in some doubt; see the notes after the results.", "structure": {"cell": {"a": 12.377, "b": 4.563, "c": 9.35, "beta": 104.44}, "sites": [["Sr", "2a", 0, 0, 0], ["Sr", "4i", 0.3534, 0, 0.3365], ["Cu", "4i", 0.3763, 0, 0.7144], ["Sb", "4i", 0.0794, 0, 0.3699], ["Sb", "4i", 0.2876, 0, 0.9288]], "relaxed_in": "r²SCAN+rVV10", "starting_structure": "a calculated one from the Alexandria database"}, "values": {"sites": {"Sb1": {"isomer_shift_mm_per_s": 1.03, "quadrupole_coupling_mm_per_s": 6.2, "Vzz_1e21_V_per_m2": -14.1, "asymmetry": 0.91, "Vzz_axis": "at 89° to its shortest bond (to Cu)"}, "Sb2": {"isomer_shift_mm_per_s": -0.43, "quadrupole_coupling_mm_per_s": 16.71, "Vzz_1e21_V_per_m2": -38.1, "asymmetry": 0.53, "Vzz_axis": "at 86° to its shortest bond (to Cu)"}}, "mean_isomer_shift_mm_per_s": 0.3}, "ground_state": {"method": "r²SCAN+rVV10", "program": "dft", "energy_above_hull_meV_per_atom": 85, "magnetic_order": "none"}, "notes_on_the_results": {"notes": ["By Löwdin's projections in the DFT code, Sb1's valence shell holds 1.54 s and 3.98 p electrons, of which the p orbital along the axis of Vzz holds 1.44 electrons, and the two across it 1.27 each on average; Sb2's valence shell holds 1.58 s and 3.61 p electrons, of which the p orbital along the axis of Vzz holds 1.48 electrons, and the two across it 1.07 each on average. These counts move charge from anions to cations, so they compare only between sites with like neighbours, and to about 0.03 electron. In our tests such counts followed large changes of a gradient, but not always those of about 10%. In a few test crystals an s electron was worth about −19 mm/s of shift, and a p electron +1.", "The isomer shift is against InSb, from the density at the nucleus by a straight line that is fitted to the measured shifts of 16 sites. How well it ranks similar crystals hasn't been tested.", "The remaining notes are on the crystal's structure and ground state.", "The ground state's bands, in r²SCAN+rVV10, touch or overlap only slightly, and that functional can close a real gap."]}, "run_times": {"this_property": ["r²SCAN+rVV10 single point with electric field gradients (9 atoms, 1,600 k-points): 2.5 min on 16 vCPUs (Intel Xeon).", "r²SCAN+rVV10 single point with electric field gradients on a coarser k-mesh as a check (9 atoms, 768 k-points): 66 s on 4 vCPUs (Intel Xeon).", "r²SCAN+rVV10 single point (9 atoms, 432 k-points): 18 s on 16 vCPUs (AMD EPYC).", "Together these used 49 vCPU-minutes."]}}